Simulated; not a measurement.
{"formula": "La6AsP3S2", "space_group": "C2/m", "property": "Bader charges", "method": {"name": "r²SCAN+rVV10, with Bader's analysis of the density", "program": "our DFT code", "known_error": "In our tests on over 100 crystals, our DFT code's and VASP's mean charges of an element differed by 0.01 e in the median, and by about 0.3 e at most, in perchlorates, where our DFT code's match a calculation with all the electrons."}, "notes": ["A Bader charge is not an oxidation state: in a salt it's usually smaller, and in an alloy it also counts how the atoms share the space.", "Our own script averages the atoms' charges, and gives any maximum of the density on a bond between two like atoms of a non-metal or metalloid to those atoms.", "Electrons between the atoms, as in an electride, count as an atom's unless the density has a maximum there."], "structure": {"cell": {"a": 18.535, "b": 4.248, "c": 8.509, "beta": 103.42}, "sites": [["La", "4i", 0.1649, 0, 0.5865], ["La", "4i", 0.1681, 0, 0.0799], ["La", "4i", 0.4994, 0, 0.2536], ["As", "2a", 0, 0, 0], ["P", "2c", 0, 0, 0.5], ["P", "4i", 0.3329, 0, 0.1686], ["S", "4i", 0.3318, 0, 0.6644]], "relaxed_in": "r²SCAN+rVV10", "starting_structure": "a calculated one from the Alexandria database"}, "values": {"mean_charges_e": {"La": 1.67, "As": -1.71, "P": -1.8, "S": -1.46}, "mean_basin_volumes_Å3": {"La": 22.5, "As": 34.2, "P": 32.1, "S": 30.1}}, "ground_state": {"method": "r²SCAN+rVV10", "program": "our DFT code", "energy_above_hull_meV_per_atom": 6, "magnetic_order": "none"}, "run_times": {"this_property": ["Our DFT code, r²SCAN+rVV10 single point with Bader charges (12 atoms, 288 k-points): 23 s on 16 vCPUs (AMD EPYC)."]}}